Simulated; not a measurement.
{"formula": "Sr3Mg2Au3Sn", "space_group": "Amm2", "property": "optical response and colour of a metal", "method": {"name": "r²SCAN", "program": "dft", "known_error": "In our tests on 21 metals, its reflectance near 633 nm missed the measured one by 4 percentage points in the median, but by 19 to 28 in copper, TiN and AuAl₂, and in an earlier test by 38 in VN."}, "notes": ["The spectrum is that of independent particles, without local fields or spin–orbit coupling. The free electrons' damping isn't calculated, but taken as 0.1 eV. The transitions between bands are smeared by 0.1 eV, and their lifetimes, which would smooth peaks and dips, are left out.", "A reflectance is a flat surface's at normal incidence, and the colour is that of its mirror reflection in daylight. They and ε are means over polarisations. The film is free-standing and has that mean ε, and the sunlight is AM1.5G. The sphere is far smaller than the wavelength, and a value for a range is a mean over photon energy.", "r²SCAN puts the filled d bands of Au too high, so any transitions from them begin too low, in a true metal by some tenths of an eV.", "The lowest plasmon is taken as the first energy at which ε₁ rises through zero with an ε₂ under 2, or under 5 if that zero is sharp. The strongest peak of energy loss can lie far higher. Over 8 eV ε₁ often grazes zero, so the plasmon can be many eV wide, and another zero could have counted. Its energy hasn't been tested against measurement."], "structure": {"cell": {"a": 4.386, "b": 13.622, "c": 7.953}, "sites": [["Sr", "2a", 0, 0, 0], ["Sr", "4d", 0, 0.1993, 0.3587], ["Mg", "4e", 0.5, 0.1181, 0.6881], ["Au", "2a", 0, 0, 0.5945], ["Au", "4e", 0.5, 0.1762, 0.0579], ["Sn", "2b", 0.5, 0, 0.3448]], "relaxed_in": "r²SCAN", "starting_structure": "a calculated one, made by putting other elements into a structure from the Materials Project or the Crystallography Open Database and relaxing it with the learned potential PET-OMat"}, "values": {"unscreened_plasma_energy_of_free_electrons_eV": 3.11, "least_unscreened_plasma_energy_over_polarisations_eV": 2.08, "polarisation_of_plasmon_and_onset": "along a", "lowest_plasmon_eV": 9.75, "interband_onset_eV": null, "reflectance_percent": {"450 nm": 52, "550 nm": 57, "633 nm": 60, "650 nm": 60}, "permittivity_at_633_nm": {"ε1": -7.2, "ε2": 15}, "interband_ε2": {"0.5 eV": 87, "0.75 eV": 46, "1 eV": 33, "1.25 eV": 24, "1.5 eV": 20, "2 eV": 14, "3 eV": 6.7, "5 eV": 5.2}, "plasmonic_quality_−ε1/ε2_at_633_nm": 0.49, "colour_CIELAB": {"L*": 80, "a*": 2, "b*": 7, "C*": 7}, "sunlight_absorbed_by_an_opaque_piece_percent": 38, "daylight_through_a_10_nm_film_percent": 36, "width_of_hyperbolic_range_eV": 0.0, "absorption_of_a_small_sphere_in_water_um2_per_um3": {"400 to 700 nm": 28, "700 to 1350 nm": 6.3}, "mean_interband_ε2_from_800_to_2500_nm": 38}, "ground_state": {"method": "r²SCAN", "program": "dft", "energy_above_hull_meV_per_atom": 49, "magnetic_order": "none"}, "notes_on_the_results": {"notes": ["The free electrons' plasma energy is 3.11 eV (3.9 along a, 2.1 along b and 3.1 along c). The plasmon is given for light polarised along a, where the crystal conducts best. That polarisation's ε₁ first rises through zero at 3.35 eV, but with an ε₂ of 5.1 that is too damped to count as a plasmon. The lowest zero that is sharp, or has little loss, is the plasmon at 9.75 eV.", "For light polarised along a, the ε₂ of the transitions between bands is already over 1 at 0.3 eV, the lowest energy that is looked at, so no onset is given. A clear window, in which it stays under 1 just above the plasmon, is looked for only where the plasmon lies under 5 eV.", "At 633 nm, depending on the polarisation, it reflects 58% along a, 61% along b and 62% along c, a contrast of 5 points by the unrounded values.", "The absorption of a small sphere of it in water has no strong, clear peak between 0.5 and 5 eV, but rises to 88 μm² per μm³ by 5 eV. The sphere's plasmon needs ε₁ near −3.5 and a small ε₂.", "From 3.35 eV to 4.56 eV, ε₁ is negative for one polarisation and positive for another, and that is the widest of several such stretches. But to count as hyperbolic it has to be larger in size than ε₂ in both, and no such range is 0.05 eV wide. Within that stretch it comes nearest at 4.32 eV, where ε is 1.5 + 6.6i along a, −0.67 + 5.3i along b and −2.3 + 3.3i along c."]}, "run_times": {"this_property": ["r²SCAN single point with independent-particle optics (9 atoms, 240 k-points, 60-point k-mesh for the optics, 143 bands, k·p interpolation between the k-points): 1.8 min on 4 vCPUs (AMD EPYC)."]}}